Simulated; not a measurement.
{"formula": "Sr2H3Br", "space_group": "P-3m1", "property": "orbital make-up of the electronic states", "method": {"name": "r²SCAN, with Löwdin's projections of the states", "program": "our DFT code", "known_error": "In our tests on 61 crystals, our DFT code and VASP agreed within 0.05 eV on a centre and 1 point on a share nine times in ten, but another choice of orbitals often changes a share by 10 to 60% of itself, and typically moves a centre by 0.1 eV, or by 0.3 for an early metal's d and 0.7 for a metal's p."}, "notes": ["Our DFT code projects the states on free atoms' orbitals, made orthogonal by Löwdin's method, and our own script averages over energy, so counts and shares are approximate.", "A shell's centre is the mean energy of the middle 80% of its filled states, over all its element's atoms, and its marks are the means around their 10% and 90% points. Its count includes its share of the bonds, so a formally empty shell has one too.", "Energies are from the valence-band top, and states are counted down to −12 eV, or −17 for Br 4p. A shell may have gaps between its marks, so its centre is a mean and needn't be a level. Weight in a distant band can pull a mark far out, and the centre too.", "The shares of the highest filled and the lowest empty state are means over any states that are degenerate with them. Those within 0.3 eV can differ, since a flatter band nearby can outweigh that state.", "The rest of the states lies in shells that aren't named, such as most elements' outer s, or in no orbital, as between the atoms. Most metals' empty p shells aren't projected on, so their neighbours' counts and shares take in part of that weight.", "The empty d shell of Sr is projected on for the shares, and not for the counts.", "The d shell of Sr is wide enough to take in part of the neighbours' states, so its weight in the filled states can be too high.", "These states are calculated without spin–orbit coupling, which would split Br 4p.", "The remaining notes are on the crystal's structure and ground state.", "The gap in r²SCAN is typically 20 to 30% too narrow, by our tests."], "values": {"filled_shells": {"H 1s": {"electrons_per_atom": 1.7, "centre_eV": -2.79, "lower_mark_eV": -4.1, "upper_mark_eV": -1.5}, "Br 4p": {"electrons_per_atom": 5.7, "centre_eV": -4.52, "lower_mark_eV": -5.2, "upper_mark_eV": -3.7}}, "shares_within_0.3_eV_of_the_valence_band_top_percent": {"H 1s": 90, "Sr 4d": 7, "the rest": 3}, "shares_within_0.3_eV_of_the_conduction_band_bottom_percent": {"Sr 4d": 72, "H 1s": 1, "Br 4p": 1, "the rest": 26}, "shares_of_the_highest_filled_state_percent": {"H 1s": 97, "Br 4p": 1, "the rest": 2}, "shares_of_the_lowest_empty_state_percent": {"Sr 4d": 83, "the rest": 17}}, "structure": {"cell": {"a": 4.164, "c": 7.223}, "sites": [["Sr", "2d", "1/3", "2/3", 0.1913], ["H", "1a", 0, 0, 0], ["H", "2d", "1/3", "2/3", 0.8481], ["Br", "1b", 0, 0, 0.5]], "relaxed_in": "r²SCAN", "starting_structure": "a calculated one, made by putting other elements into a structure from the Materials Project or the Crystallography Open Database and relaxing it with the learned potential PET-OMat"}, "ground_state": {"method": "r²SCAN", "program": "our DFT code", "energy_above_hull_meV_per_atom": 5, "magnetic_order": "none"}, "run_times": {"this_property": ["Our DFT code, r²SCAN single point with density of states, 2 runs (6 atoms, 196 k-points, 1,800-point k-mesh for the density of states): 6 to 16 s each on 4 vCPUs.", "Of these, the runs added for the analysis of the shells (methods run: r²SCAN) used 24 vCPU-seconds.", "Of these, the runs added for the analysis of the band edges (methods run: r²SCAN) used 64 vCPU-seconds.", "A calculation may also rest on runs that weren't added for it."]}}